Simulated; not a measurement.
{"step": "Ru(CH2CHCH2)2(cod)* → Ru(cyclo[CCH2CH2CHCHCH2CH2CH])(CH2CHCH2)2* + H*", "covered_by": "O*, 12 in the cell, or 7.5 a nm²", "abbreviations": {"cod": "1,5-cyclooctadiene, C8H12"}, "face": "Ru(0001)", "about": "Part of a network of reactions for the thermal atomic layer deposition of Ru on itself. The slab was cut from the crystal at rev-vdW-DF2's lattice (a = 2.711, c = 4.276 Å), and is 6.4 Å thick, with its lowest 50% of atoms held. In rev-vdW-DF2's tests of this slab with Cl, CO and an adatom, a finer k-mesh than the energies' moved an energy of adsorption by up to 0.01 eV (0.5%), a wider cell (where the site was the same) by 0.01 eV (0.6%), and more held layers by 0.07 eV (3.3%), where the percentages are of those energies' mean size.", "method": "Plane-wave PAW DFT in our DFT code. rev-vdW-DF2 made the structures and vibrations, from starts that learned potentials proposed, and r²SCAN+rVV10, optB88-vdW and RPBE are single points on those structures. optB88-vdW is close kin to rev-vdW-DF2, so their agreement shows little. RPBE has no dispersion, so it binds large fragments too weakly, to the slab and to each other. A star marks what is adsorbed. Energies are electronic, with no zero-point energy unless they say so. PET-MAD ran with D3 dispersion. The slab is Ru100, with its lowest 50 atoms held, in a cell of 1.59 nm² by 27.5 Å, with a dipole correction. Its k-mesh is 2×2 shifted for structures and 3×3 shifted for energies, which are extrapolated from a Gaussian smearing of 0.2 eV. Each energy had a search for lower electronic states. rev-vdW-DF2's also tested for a magnet, and the other methods have spin only where it found one. In a bond or a structure the slab's atoms are marked (s) and the layer's (l), and z is from the slab's highest atom under the layer alone. Atoms count as bonded within 1.22 times the sum of their covalent radii plus 0.1 Å, and hollows of different stacking aren't told apart. Wavenumbers are with the slab held still, so by the reduced mass the stretch of a bond to one of its atoms is too low, by up to about half where that atom is much the lighter. The layer is held still too, so the stretch of a heavy atom's bond to one of its light atoms can be several times too low. The layer's copies are spectators, and whatever the equation names is added to them. Every structure has that same count, which stay whole on the slab but are arranged anew, and its energy is taken against the layer alone, as its own search arranged it, which needn't be the lowest way. What is added can squeeze the spectators into the rest of a small cell, which can cost more than on a wide face at this coverage. Only a metal atom that is added, bare or in a complex, may bond to spectators, and not if one of its ligands is their like. Any other bond to one counts as another species, and so as another step. Whether such a layer would form, or last at a process's temperature, isn't tested here. Each reactant and product is at its lowest found, in a cell of its own with the whole layer. But Ru(CH2CHCH2)2(cod)* was sought by landing the free molecule, so a lower form may lie behind a barrier. A path may pass through such a form, and the values still count from the given one.", "the_layer_alone_in_rev-vdW-DF2": {"copies_by_their_bonds": {"O to 3 Ru": 12}}, "search": "The learned potential PET-MAD began 18 scans and 40 guesses with the bonds half made, tried tops in 64 further arrangements of the spectators, and refined the lowest. DFT tried 3 of its lowest paths, and a lower one may exist. Moves between sites, of the spectators too, are taken to be faster than the step.", "known_errors": ["Against 15 barriers of small molecules on Ru, Rh, Ir and NiAl, derived from measurements (three are those of functionals that match molecular beams, one of them RPBE), the mean absolute error was 0.41 eV (46% of the mean size) in rev-vdW-DF2, 0.50 (55%) in r²SCAN+rVV10, 0.35 (39%) in optB88-vdW and 0.16 (18%) in RPBE. On average rev-vdW-DF2 put the 7 from the gas 0.56 eV (77%) too low, the 5 splittings on the surface 0.29 eV (31%) too low and the 3 recombinations 0.28 eV (22%) too high. In rev-vdW-DF2, 29 differences between them of over 0.2 eV (0.87 on average) were 58% off, and 86% had the right sign. So rev-vdW-DF2 missed our pass mark (0.2 eV and 25%, with differences under 50% off and 85% right in sign). RPBE met it. Trends between faces are barely tested. No measured case had a halogen, a precursor or a large ligand, or was on Mo or a silicide.", "In all 26 whole reactions that were checked against tabulated enthalpies (of metal halides, carbonyls and RuO₄), all four methods put the way from the gaseous precursor to the film too far uphill, by a mean 1.6 to 1.9 eV a molecule (47% to 57% of the mean size). Their spread doesn't show this error, and how it's shared among the steps is unknown.", "That check is of clean faces. Among spectators only two values were checked, water's binding among O on Ru and CO's barrier to burning among O on Rh (with 0.44 of a layer, against the measured 0.5), and the mean absolute error was 0.18 eV (20% of the mean size) in rev-vdW-DF2, 0.33 (37%) in r²SCAN+rVV10, 0.18 (21%) in optB88-vdW and 0.27 (30%) in RPBE. These are too few for a pass.", "A lower arrangement may exist. A fragment that is no step's reactant has seldom had such a start.", "Of 161 random states and tops on covered faces, a search twice as long from another seed found one lower by over 0.1 eV for 29 (18%), by 1.12 eV at most, and only a higher one for 25. It found one for 1 of the 2 that had none.", "In 14 random cases with no spin in the narrower cells, VASP's r²SCAN+rVV10 gave the saddles' heights over their two ends within 0.008 eV of this program's on average (1.0% of their mean size), and 0.04 eV at worst."], "outcome": "The top is a saddle that was converged on DFT's forces, with a negative curvature along its mode. DFT relaxations from its two sides gave the structures before and after it. Those could stop at 0.05 eV/Å, so either may be a shelf and no true minimum.", "top_above_the_reactants_eV": {"covered": {"rev-vdW-DF2": 1.39, "r²SCAN+rVV10": 1.46, "optB88-vdW": 1.47, "RPBE": 1.96, "range": "0.57 eV, 36% of their mean size (0.08 eV without RPBE)"}, "clean": {"rev-vdW-DF2": 0.7, "r²SCAN+rVV10": 0.66, "optB88-vdW": 0.84, "RPBE": 1.2}}, "top_above_the_free_molecule_eV": {"covered": {"rev-vdW-DF2": -0.11, "r²SCAN+rVV10": -0.44, "optB88-vdW": -0.19, "RPBE": 2.26, "range": "2.70 eV, 360% of their mean size (0.33 eV without RPBE)", "signs": "differ, but only by RPBE's"}, "clean": {"rev-vdW-DF2": -0.77, "r²SCAN+rVV10": -1.22, "optB88-vdW": -0.61, "RPBE": 1.68}}, "rise_of_the_top_from_the_clean_face_eV": {"rev-vdW-DF2": 0.65, "r²SCAN+rVV10": 0.78, "optB88-vdW": 0.42, "RPBE": 0.58, "range": "0.36 eV, 59% of their mean size (0.36 eV without RPBE)", "signs": "agree"}, "rates": {"about": "By transition-state theory, at kT/h over the highest in free energy of the top and the two sides, with no tunnelling, diffusion or count of equivalent paths. Where two fragments meet, a constant is per site, and is to be multiplied by both coverages. The adsorbate's atoms vibrate harmonically on a rigid slab, with imaginary modes and those under 50 cm⁻¹ raised to that, which understates the entropy of what is loosely bound. They leave out the layer's own vibrations and the entropy of its arrangements. The products apart have no energy here, so no rise to them is counted.", "°C": [200, 300, 400], "forward": {"rev-vdW-DF2_zero_point_change_to_the_top_eV": -0.23, "rev-vdW-DF2_prefactor_over_the_top_at_300_°C_per_s": "1.7e+12", "log10_rate_constant_per_s": {"rev-vdW-DF2": [-0.1, 2.1, 3.7], "r²SCAN+rVV10": [-0.9, 1.4, 3.1], "optB88-vdW": [-1.0, 1.4, 3.1], "RPBE": [-6.2, -2.9, -0.6], "range": [6.1, 5.0, 4.3], "range_without_RPBE": [0.9, 0.7, 0.6]}}, "from_the_gas": {"about": "Of an ideal gas that is trapped at every collision, and then either leaves or takes this step, on 15 sites a nm². It assumes a free way to where the path begins, which may be a ready hole in the layer, so the real chance may be orders of magnitude lower.", "collisions_per_site_and_s_at_10_Pa": [4700.0, 4300.0, 4000.0], "log10_chance_per_collision_if_the_way_in_is_free": {"rev-vdW-DF2": [-2.1, -2.5, -2.7], "r²SCAN+rVV10": [0.0, -0.2, -0.5], "optB88-vdW": [-1.3, -1.8, -2.1], "RPBE": [-27.4, -23.4, -20.5], "range": [27.4, 23.2, 20.0], "range_without_RPBE": [2.1, 2.3, 2.2]}}}, "in_rev-vdW-DF2": {"apart": {"Ru(CH2CHCH2)2(cod)*": "C to 1 Ru (×2)"}, "along_the_path": {"before": {"eV_against_the_top_on_the_structures_mesh": -0.73, "parting_C30–H31_Å": 1.14, "bonded": "no bond to the slab"}, "top": {"eV_against_the_top_on_the_structures_mesh": 0.0, "parting_C30–H31_Å": 1.76, "bonded": "C to 1 Ru; H to 1 Ru (×2)"}, "after": {"eV_against_the_top_on_the_structures_mesh": -0.18, "parting_C30–H31_Å": 2.4, "bonded": "C to 1 Ru; H to 3 Ru; H to 1 Ru"}}, "at_the_top": {"bonds_to_the_slab_Å": {"C30–Ru(s)": [2.24], "H31–Ru(s)": [1.72], "H33–Ru(s)": [1.98]}, "own_bonds_Å": {"Ru1–C2": 2.31, "Ru1–C5": 2.21, "C2–C5": 1.41, "Ru1–C7": 2.22, "C5–C7": 1.42, "Ru1–C10": 2.19, "Ru1–C13": 2.2, "C10–C13": 1.42, "Ru1–C15": 2.3, "C13–C15": 1.41, "Ru1–C18": 2.24, "Ru1–C20": 2.22, "C18–C20": 1.41, "C20–C22": 1.51, "C22–C25": 1.54, "Ru1–C28": 2.18, "C25–C28": 1.53, "Ru1–C30": 2.28, "C28–C30": 1.42, "C30–C32": 1.5, "C32–H33": 1.16, "C18–C35": 1.51, "C32–C35": 1.54}, "bader_charge_e": 0.11, "bader_charges_e": {"Ru1": 0.76, "C2": -0.12, "C5": -0.06, "C7": -0.12, "C10": -0.17, "C13": -0.05, "C15": -0.1, "C18": -0.11, "C20": -0.08, "C22": 0.06, "C25": 0.05, "C28": -0.11, "C30": -0.27, "C32": 0.03, "C35": 0.05}, "work_function_eV": {"the_layer_alone": 6.06, "with_it": 4.76}, "wavenumbers_cm-1": "828i 37 51 62 75 111 124 137 157 188 197 209 231 238 255 268 280 308 311 323 325 344 378 380 396 409 411 466 469 512 545 558 584 672 702 722 751 768 785 794 809 825 837 843 860 884 902 909 914 932 940 949 960 974 984 987 995 1004 1009 1028 1045 1088 1143 1171 1195 1198 1202 1213 1219 1225 1227 1260 1285 1289 1297 1318 1338 1352 1378 1388 1391 1428 1435 1441 1460 1462 1468 1493 1495 1508 2293 2692 2900 2923 2962 2969 2974 2994 3006 3017 3027 3030 3037 3043 3048 3049 3051 3103 3117 3123 3131", "to_the_nearest_spectators_Å": ["H12–O(l) 2.13", "H34–O(l) 2.19", "H29–O(l) 2.41"], "structure_Å": "Ru1 0.00 0.00 3.99; C2 0.58 2.21 3.62; H3 1.57 2.31 4.05; H4 0.45 2.62 2.62; C5 -0.56 2.09 4.45; H6 -1.53 2.36 4.04; C7 -0.47 1.37 5.67; H8 -1.39 1.19 6.24; H9 0.42 1.46 6.29; C10 -1.79 -0.01 2.73; H11 -1.60 -0.80 1.96; H12 -2.19 0.93 2.37; C13 -2.16 -0.43 4.04; H14 -2.74 0.26 4.65; C15 -1.57 -1.55 4.64; H16 -1.73 -1.71 5.71; H17 -1.35 -2.45 4.07; C18 2.04 -0.07 4.93; H19 2.16 0.84 5.51; C20 1.23 -1.09 5.49; H21 0.81 -0.90 6.47; C22 1.39 -2.55 5.13; H23 2.31 -2.95 5.60; H24 0.55 -3.11 5.56; C25 1.43 -2.78 3.61; H26 2.47 -2.85 3.24; H27 0.98 -3.75 3.37; C28 0.67 -1.71 2.82; H29 -0.21 -2.12 2.31; C30 1.27 -0.58 2.19; H31 0.34 0.61 1.29; C32 2.66 -0.10 2.50; H33 3.45 -0.64 1.83; H34 2.74 0.97 2.29; C35 3.15 -0.34 3.94; H36 3.55 -1.36 4.06; H37 3.99 0.35 4.13; Ru(s) 0.88 -0.39 0.00; Ru(s) 3.55 -0.40 -0.13; O(l) -1.85 2.65 1.15; O(l) 3.49 2.70 1.16; O(l) -0.52 -4.23 1.19"}}, "notes": ["In RPBE the reactant lies above the free molecule at this structure, so barriers and rates from that state mean little there."], "doubts": ["The barrier to getting through the layer from the gas has no estimate here, and may be what limits this step.", "Some of these results are doubtful; see the notes after them."], "notes_on_the_results": {"doubts": ["On PET-MAD 13 of 112 starts of Ru(CH2CHCH2)2(cod)* on the clean face broke up, so it may split as it lands. Its state is only the lowest that stayed whole."]}, "run_times": ["a search for a fragment's layers with the learned potential PET-MAD (137 atoms): 3,325 s on 16 vCPUs (AMD EPYC).", "anneals by molecular dynamics, and relaxations with a learned potential, and not DFT (112 atoms): 113 s on one shared H100.", "relaxations with a learned potential, and not DFT (112 atoms): 1 s on one shared H100.", "rev-vdW-DF2 relaxation of a slab in our DFT code, 4 runs (112 atoms): 83 to 99 s each on 16 vCPUs (AMD EPYC).", "rev-vdW-DF2 single point on a slab in our DFT code, with a search for lower electronic states, 4 runs (112 to 149 atoms): 66 to 1,449 s each on 16 vCPUs (AMD EPYC, Intel Xeon).", "a search for a fragment's poses with the learned potential PET-MAD (137 atoms): 1,658 s on 16 vCPUs (Intel Xeon).", "a search for a step's saddles with the learned potential PET-MAD, 2 runs (137 to 149 atoms): 1,983 to 3,453 s each on 16 vCPUs (AMD EPYC, Intel Xeon).", "a search for a fragment's poses among spectators with the learned potential PET-MAD (149 atoms): 546 s on 16 vCPUs (Intel Xeon).", "rev-vdW-DF2 search for a saddle and its ends in our DFT code, with the learned potential PET-MAD choosing the steps (149 atoms): 7,430 s on 16 vCPUs (Intel Xeon).", "r²SCAN+rVV10 single point on a slab in our DFT code, with a search for lower electronic states, 2 runs (112 to 149 atoms): 411 to 1,117 s each on 16 vCPUs (AMD EPYC, Intel Xeon).", "optB88-vdW single point on a slab in our DFT code, with a search for lower electronic states, 2 runs (112 to 149 atoms): 93 to 160 s each on 16 vCPUs (AMD EPYC).", "RPBE single point on a slab in our DFT code, with a search for lower electronic states, 2 runs (112 to 149 atoms): 111 to 147 s each on 16 vCPUs (AMD EPYC).", "rev-vdW-DF2 force constants of an adsorbate by finite differences in our DFT code, 7 runs (149 atoms): 1,390 to 3,296 s each on 16 vCPUs (AMD EPYC, Intel Xeon)."]}